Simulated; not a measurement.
{"series": "A free film of a compound in the phase polar orthorhombic (Pca2₁) with (001) faces, 6 layers of cations thick, in a 1×2 cell, at its crystal's own lattice, with 2 × (OH⁻ added on the polarisation's positive face and H⁺ added on its negative one) in the cell, doped with 1 × (2 Dy for the host's cation and 1 O vacancy) in the cell", "what_changes": "the compound", "about": "These values are gathered from the members' own records, and the series may have further members that aren't given here. A pair of members is compared in the methods that have both. The methods disagree on it if two put it in opposite orders, each by more than any stated margin, and it's otherwise too close to tell if one is within that margin. Signs are counted likewise. A percentage is null where the mean size is within the margin. Agreement between methods doesn't show that they're right.", "quantities": [{"quantity": "the segregation energy from the middle to the top layer, in eV for each atom of the first-named dopant", "methods_and_checks": ["Single points, in VASP unless another code is named, on r²SCAN+rVV10 structures that the learned potential PET-MAD searched, at 0 K with static nuclei. One-shot HSE06 is HSE06's energy and levels on r²SCAN+rVV10's orbitals, without self-consistency. Each member is in the lowest form that was found to keep its phase and its dopants' depth, and their sites in those needn't be alike. r²SCAN+rVV10's segregation energies, against 4 estimated from annealed surfaces (Y in ZrO2 and Al2O3, Ca in MgO and Mg in Al2O3): 143% off on average (our mark is 50%), and 3 are too large in size; 4 of 4 have the right sign. This missed our marks. Their trends across dopants, and the solution energies, are unchecked. A search with twice the effort, from another seed, found a lower form, by over 0.05 eV a cell, in 3 of 35 of the dopants' depths that keep their phase. The largest gain was 1.05 eV a cell, or 70% of their mean solution energy."], "members": [{"member": "HfO2", "note": "Its record lists doubts. With the dopants in the middle, the bonds of a face's layer change by 0.49 Å, though the film passes our mark, so the values that count from it include that rearrangement. Its top is the polarisation's negative face.", "r²SCAN+rVV10": -0.401, "r²SCAN": -0.311, "PBEsol": -0.296, "LDA": -0.437, "one-shot HSE06": -0.267}, {"member": "ZrO2", "note": "Its record lists doubts. With the dopants in the middle, the bonds of a face's layer change by 0.49 Å, though the film passes our mark, so the values that count from it include that rearrangement. Its top is the polarisation's negative face.", "r²SCAN+rVV10": -0.277, "r²SCAN": -0.2, "PBEsol": -0.218, "LDA": -0.355, "one-shot HSE06": -0.189}, {"member": "Hf0.5Zr0.5O2", "note": "Its record lists doubts. With the dopants in the middle, the bonds of a face's layer change by 0.48 Å, though the film passes our mark, so the values that count from it include that rearrangement. Its top is the polarisation's negative face.", "r²SCAN+rVV10": -0.329, "r²SCAN": -0.265, "PBEsol": -0.257, "LDA": -0.331, "one-shot HSE06": -0.236}], "agreement": {"margin": 0.03, "all methods": {"on_each_member's_sign": {"agree": 3, "disagree": 0}, "on_each_pair's_order": {"agree": 2, "disagree": 0, "too_close_to_tell": 1}}, "r²SCAN against r²SCAN+rVV10": {"on_each_member's_sign": {"agree": 3, "disagree": 0}, "on_each_pair's_order": {"agree": 3, "disagree": 0}, "mean_difference": 0.077, "mean_absolute_difference_as_percent_of_the_mean_size": 22.9, "mean_absolute_difference_in_changes_between_members_as_percent_of_their_mean_size": 21.0}, "PBEsol against r²SCAN+rVV10": {"on_each_member's_sign": {"agree": 3, "disagree": 0}, "on_each_pair's_order": {"agree": 3, "disagree": 0}, "mean_difference": 0.0787, "mean_absolute_difference_as_percent_of_the_mean_size": 23.4, "mean_absolute_difference_in_changes_between_members_as_percent_of_their_mean_size": 37.1}, "LDA against r²SCAN+rVV10": {"on_each_member's_sign": {"agree": 3, "disagree": 0}, "on_each_pair's_order": {"agree": 2, "disagree": 0, "too_close_to_tell": 1}, "mean_difference": -0.0387, "mean_absolute_difference_as_percent_of_the_mean_size": 11.5, "mean_absolute_difference_in_changes_between_members_as_percent_of_their_mean_size": 61.3}, "one-shot HSE06 against r²SCAN+rVV10": {"on_each_member's_sign": {"agree": 3, "disagree": 0}, "on_each_pair's_order": {"agree": 3, "disagree": 0}, "mean_difference": 0.105, "mean_absolute_difference_as_percent_of_the_mean_size": 31.3, "mean_absolute_difference_in_changes_between_members_as_percent_of_their_mean_size": 37.1}}}, {"quantity": "the segregation energy from the middle to the bottom layer, in eV for each atom of the first-named dopant", "methods_and_checks": ["Single points, in VASP unless another code is named, on r²SCAN+rVV10 structures that the learned potential PET-MAD searched, at 0 K with static nuclei. One-shot HSE06 is HSE06's energy and levels on r²SCAN+rVV10's orbitals, without self-consistency. Each member is in the lowest form that was found to keep its phase and its dopants' depth, and their sites in those needn't be alike. r²SCAN+rVV10's segregation energies, against 4 estimated from annealed surfaces (Y in ZrO2 and Al2O3, Ca in MgO and Mg in Al2O3): 143% off on average (our mark is 50%), and 3 are too large in size; 4 of 4 have the right sign. This missed our marks. Their trends across dopants, and the solution energies, are unchecked. A search with twice the effort, from another seed, found a lower form, by over 0.05 eV a cell, in 3 of 35 of the dopants' depths that keep their phase. The largest gain was 1.05 eV a cell, or 70% of their mean solution energy."], "members": [{"member": "HfO2", "note": "Its record lists doubts. With the dopants in the middle, the bonds of a face's layer change by 0.49 Å, though the film passes our mark, so the values that count from it include that rearrangement. Its top is the polarisation's negative face.", "r²SCAN+rVV10": -0.189, "r²SCAN": -0.153, "PBEsol": -0.095, "LDA": -0.086, "one-shot HSE06": -0.097}, {"member": "ZrO2", "note": "Its record lists doubts. With the dopants in the middle, the bonds of a face's layer change by 0.49 Å, though the film passes our mark, so the values that count from it include that rearrangement. Its top is the polarisation's negative face.", "r²SCAN+rVV10": -0.137, "r²SCAN": -0.113, "PBEsol": -0.066, "LDA": -0.068, "one-shot HSE06": -0.077}, {"member": "Hf0.5Zr0.5O2", "note": "Its record lists doubts. With the dopants in the middle, the bonds of a face's layer change by 0.48 Å, though the film passes our mark, so the values that count from it include that rearrangement. Its top is the polarisation's negative face.", "r²SCAN+rVV10": -0.216, "r²SCAN": -0.166, "PBEsol": -0.119, "LDA": -0.148, "one-shot HSE06": -0.109}], "agreement": {"margin": 0.03, "all methods": {"on_each_member's_sign": {"agree": 3, "disagree": 0}, "on_each_pair's_order": {"agree": 1, "disagree": 0, "too_close_to_tell": 2}}, "r²SCAN against r²SCAN+rVV10": {"on_each_member's_sign": {"agree": 3, "disagree": 0}, "on_each_pair's_order": {"agree": 2, "disagree": 0, "too_close_to_tell": 1}, "mean_difference": 0.0367, "mean_absolute_difference_as_percent_of_the_mean_size": 20.3, "mean_absolute_difference_in_changes_between_members_as_percent_of_their_mean_size": 32.9}, "PBEsol against r²SCAN+rVV10": {"on_each_member's_sign": {"agree": 3, "disagree": 0}, "on_each_pair's_order": {"agree": 1, "disagree": 0, "too_close_to_tell": 2}, "mean_difference": 0.0873, "mean_absolute_difference_as_percent_of_the_mean_size": 48.3, "mean_absolute_difference_in_changes_between_members_as_percent_of_their_mean_size": 32.9}, "LDA against r²SCAN+rVV10": {"on_each_member's_sign": {"agree": 3, "disagree": 0}, "on_each_pair's_order": {"agree": 1, "disagree": 0, "too_close_to_tell": 2}, "mean_difference": 0.08, "mean_absolute_difference_as_percent_of_the_mean_size": 44.3, "mean_absolute_difference_in_changes_between_members_as_percent_of_their_mean_size": 44.3}, "one-shot HSE06 against r²SCAN+rVV10": {"on_each_member's_sign": {"agree": 3, "disagree": 0}, "on_each_pair's_order": {"agree": 1, "disagree": 0, "too_close_to_tell": 2}, "mean_difference": 0.0863, "mean_absolute_difference_as_percent_of_the_mean_size": 47.8, "mean_absolute_difference_in_changes_between_members_as_percent_of_their_mean_size": 59.5}}}, {"quantity": "the solution energy in the middle, against the dopants' and the host's own compounds, in eV for each atom of the first-named dopant", "methods_and_checks": ["Single points, in VASP unless another code is named, on r²SCAN+rVV10 structures that the learned potential PET-MAD searched, at 0 K with static nuclei. One-shot HSE06 is HSE06's energy and levels on r²SCAN+rVV10's orbitals, without self-consistency. Each member is in the lowest form that was found to keep its phase and its dopants' depth, and their sites in those needn't be alike. r²SCAN+rVV10's segregation energies, against 4 estimated from annealed surfaces (Y in ZrO2 and Al2O3, Ca in MgO and Mg in Al2O3): 143% off on average (our mark is 50%), and 3 are too large in size; 4 of 4 have the right sign. This missed our marks. Their trends across dopants, and the solution energies, are unchecked. A search with twice the effort, from another seed, found a lower form, by over 0.05 eV a cell, in 3 of 35 of the dopants' depths that keep their phase. The largest gain was 1.05 eV a cell, or 70% of their mean solution energy."], "members": [{"member": "HfO2", "note": "Its record lists doubts. With the dopants in the middle, the bonds of a face's layer change by 0.49 Å, though the film passes our mark, so the values that count from it include that rearrangement. Its top is the polarisation's negative face.", "r²SCAN+rVV10": -0.118, "r²SCAN": -0.143, "PBEsol": -0.176, "LDA": -0.197, "one-shot HSE06": -0.18}, {"member": "ZrO2", "note": "Its record lists doubts. With the dopants in the middle, the bonds of a face's layer change by 0.49 Å, though the film passes our mark, so the values that count from it include that rearrangement. Its top is the polarisation's negative face.", "r²SCAN+rVV10": -0.078, "r²SCAN": -0.103, "PBEsol": -0.15, "LDA": -0.155, "one-shot HSE06": -0.153}, {"member": "Hf0.5Zr0.5O2", "note": "Its record lists doubts. With the dopants in the middle, the bonds of a face's layer change by 0.48 Å, though the film passes our mark, so the values that count from it include that rearrangement. Its top is the polarisation's negative face.", "r²SCAN+rVV10": -0.071, "r²SCAN": -0.096, "PBEsol": -0.134, "LDA": -0.141, "one-shot HSE06": -0.138}], "agreement": {"margin": 0.03, "all methods": {"on_each_member's_sign": {"agree": 3, "disagree": 0}, "on_each_pair's_order": {"agree": 1, "disagree": 0, "too_close_to_tell": 2}}, "r²SCAN against r²SCAN+rVV10": {"on_each_member's_sign": {"agree": 3, "disagree": 0}, "on_each_pair's_order": {"agree": 2, "disagree": 0, "too_close_to_tell": 1}, "mean_difference": -0.025, "mean_absolute_difference_as_percent_of_the_mean_size": 28.1, "mean_absolute_difference_in_changes_between_members_as_percent_of_their_mean_size": 0.0}, "PBEsol against r²SCAN+rVV10": {"on_each_member's_sign": {"agree": 3, "disagree": 0}, "on_each_pair's_order": {"agree": 1, "disagree": 0, "too_close_to_tell": 2}, "mean_difference": -0.0643, "mean_absolute_difference_as_percent_of_the_mean_size": 72.3, "mean_absolute_difference_in_changes_between_members_as_percent_of_their_mean_size": 29.8}, "LDA against r²SCAN+rVV10": {"on_each_member's_sign": {"agree": 3, "disagree": 0}, "on_each_pair's_order": {"agree": 2, "disagree": 0, "too_close_to_tell": 1}, "mean_difference": -0.0753, "mean_absolute_difference_as_percent_of_the_mean_size": 84.6, "mean_absolute_difference_in_changes_between_members_as_percent_of_their_mean_size": 19.1}, "one-shot HSE06 against r²SCAN+rVV10": {"on_each_member's_sign": {"agree": 3, "disagree": 0}, "on_each_pair's_order": {"agree": 1, "disagree": 0, "too_close_to_tell": 2}, "mean_difference": -0.068, "mean_absolute_difference_as_percent_of_the_mean_size": 76.4, "mean_absolute_difference_in_changes_between_members_as_percent_of_their_mean_size": 27.7}}}, {"quantity": "the solution energy in the top layer, against the dopants' and the host's own compounds, in eV for each atom of the first-named dopant", "methods_and_checks": ["Single points, in VASP unless another code is named, on r²SCAN+rVV10 structures that the learned potential PET-MAD searched, at 0 K with static nuclei. One-shot HSE06 is HSE06's energy and levels on r²SCAN+rVV10's orbitals, without self-consistency. Each member is in the lowest form that was found to keep its phase and its dopants' depth, and their sites in those needn't be alike. r²SCAN+rVV10's segregation energies, against 4 estimated from annealed surfaces (Y in ZrO2 and Al2O3, Ca in MgO and Mg in Al2O3): 143% off on average (our mark is 50%), and 3 are too large in size; 4 of 4 have the right sign. This missed our marks. Their trends across dopants, and the solution energies, are unchecked. A search with twice the effort, from another seed, found a lower form, by over 0.05 eV a cell, in 3 of 35 of the dopants' depths that keep their phase. The largest gain was 1.05 eV a cell, or 70% of their mean solution energy."], "members": [{"member": "HfO2", "note": "Its record lists doubts. With the dopants in the middle, the bonds of a face's layer change by 0.49 Å, though the film passes our mark, so the values that count from it include that rearrangement. Its top is the polarisation's negative face.", "r²SCAN+rVV10": -0.519, "r²SCAN": -0.454, "PBEsol": -0.472, "LDA": -0.634, "one-shot HSE06": -0.447}, {"member": "ZrO2", "note": "Its record lists doubts. With the dopants in the middle, the bonds of a face's layer change by 0.49 Å, though the film passes our mark, so the values that count from it include that rearrangement. Its top is the polarisation's negative face.", "r²SCAN+rVV10": -0.355, "r²SCAN": -0.302, "PBEsol": -0.368, "LDA": -0.51, "one-shot HSE06": -0.343}, {"member": "Hf0.5Zr0.5O2", "note": "Its record lists doubts. With the dopants in the middle, the bonds of a face's layer change by 0.48 Å, though the film passes our mark, so the values that count from it include that rearrangement. Its top is the polarisation's negative face.", "r²SCAN+rVV10": -0.401, "r²SCAN": -0.362, "PBEsol": -0.39, "LDA": -0.472, "one-shot HSE06": -0.374}], "agreement": {"margin": 0.03, "all methods": {"on_each_member's_sign": {"agree": 3, "disagree": 0}, "on_each_pair's_order": {"agree": 2, "disagree": 1}}, "r²SCAN against r²SCAN+rVV10": {"on_each_member's_sign": {"agree": 3, "disagree": 0}, "on_each_pair's_order": {"agree": 3, "disagree": 0}, "mean_difference": 0.0523, "mean_absolute_difference_as_percent_of_the_mean_size": 12.3, "mean_absolute_difference_in_changes_between_members_as_percent_of_their_mean_size": 15.9}, "PBEsol against r²SCAN+rVV10": {"on_each_member's_sign": {"agree": 3, "disagree": 0}, "on_each_pair's_order": {"agree": 2, "disagree": 0, "too_close_to_tell": 1}, "mean_difference": 0.015, "mean_absolute_difference_as_percent_of_the_mean_size": 5.6, "mean_absolute_difference_in_changes_between_members_as_percent_of_their_mean_size": 36.6}, "LDA against r²SCAN+rVV10": {"on_each_member's_sign": {"agree": 3, "disagree": 0}, "on_each_pair's_order": {"agree": 2, "disagree": 1}, "mean_difference": -0.114, "mean_absolute_difference_as_percent_of_the_mean_size": 26.7, "mean_absolute_difference_in_changes_between_members_as_percent_of_their_mean_size": 51.2}, "one-shot HSE06 against r²SCAN+rVV10": {"on_each_member's_sign": {"agree": 3, "disagree": 0}, "on_each_pair's_order": {"agree": 3, "disagree": 0}, "mean_difference": 0.037, "mean_absolute_difference_as_percent_of_the_mean_size": 8.7, "mean_absolute_difference_in_changes_between_members_as_percent_of_their_mean_size": 36.6}}}, {"quantity": "the change in the top's vacuum level over the bottom's, with the dopants in the top layer, in eV", "methods_and_checks": ["Single points, in VASP unless another code is named, on r²SCAN+rVV10 structures that the learned potential PET-MAD searched, at 0 K with static nuclei. One-shot HSE06 is HSE06's energy and levels on r²SCAN+rVV10's orbitals, without self-consistency. Each member is in the lowest form that was found to keep its phase and its dopants' depth, and their sites in those needn't be alike. It hasn't been checked against measurements. A search with twice the effort, from another seed, found a lower form, by over 0.05 eV a cell, in 3 of 35 of the dopants' depths that keep their phase. The largest gain was 1.05 eV a cell, or 70% of their mean solution energy. With hydrogen on the faces, the levels depend on which of several nearly tied arrangements is lowest. In 33 of our first 94 watered films with several forms, those within 0.1 eV of each other differed by over 0.5 eV in the vacuum's step, and by up to 1.9 eV, or 30% of an ionisation energy. A doped film often has several nearly tied forms, and which is lowest can change the vacuum's step by 1 eV, or as much as its whole size."], "members": [{"member": "HfO2", "note": "Its record lists doubts. With the dopants in the middle, the bonds of a face's layer change by 0.49 Å, though the film passes our mark, so the values that count from it include that rearrangement. Its top is the polarisation's negative face.", "r²SCAN+rVV10": 0.1, "r²SCAN": 0.1, "PBEsol": 0.13, "LDA": 0.15}, {"member": "ZrO2", "note": "Its record lists doubts. With the dopants in the middle, the bonds of a face's layer change by 0.49 Å, though the film passes our mark, so the values that count from it include that rearrangement. Its top is the polarisation's negative face.", "r²SCAN+rVV10": 0.18, "r²SCAN": 0.17, "PBEsol": 0.19, "LDA": 0.22}, {"member": "Hf0.5Zr0.5O2", "note": "Its record lists doubts. With the dopants in the middle, the bonds of a face's layer change by 0.48 Å, though the film passes our mark, so the values that count from it include that rearrangement. Its top is the polarisation's negative face.", "r²SCAN+rVV10": 0.77, "r²SCAN": 0.77, "PBEsol": 0.75, "LDA": 0.77}], "agreement": {"margin": 0.05, "all methods": {"on_each_member's_sign": {"agree": 3, "disagree": 0}, "on_each_pair's_order": {"agree": 3, "disagree": 0}}, "r²SCAN against r²SCAN+rVV10": {"on_each_member's_sign": {"agree": 3, "disagree": 0}, "on_each_pair's_order": {"agree": 3, "disagree": 0}, "mean_difference": -0.00333, "mean_absolute_difference_as_percent_of_the_mean_size": 1.0, "mean_absolute_difference_in_changes_between_members_as_percent_of_their_mean_size": 1.5}, "PBEsol against r²SCAN+rVV10": {"on_each_member's_sign": {"agree": 3, "disagree": 0}, "on_each_pair's_order": {"agree": 3, "disagree": 0}, "mean_difference": 0.00667, "mean_absolute_difference_as_percent_of_the_mean_size": 5.7, "mean_absolute_difference_in_changes_between_members_as_percent_of_their_mean_size": 7.5}, "LDA against r²SCAN+rVV10": {"on_each_member's_sign": {"agree": 3, "disagree": 0}, "on_each_pair's_order": {"agree": 3, "disagree": 0}, "mean_difference": 0.03, "mean_absolute_difference_as_percent_of_the_mean_size": 8.6, "mean_absolute_difference_in_changes_between_members_as_percent_of_their_mean_size": 7.5}}}]}